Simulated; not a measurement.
{"formula": "WCr5", "space_group": "Cmmm", "property": "relaxed structure and formation energy", "method": {"name": "r²SCAN", "program": "dft", "known_error": "On magnetic metals in our tests, it missed measured formation enthalpies by 0.08 eV per atom and volumes by 2% on average. Its competing phases and elements may have used any of our builds. Put on one zero, their energies agreed within 0.13 meV per atom in nine of ten, but about one magnetic run in fifty ended in another state."}, "notes": ["A learned potential took the relaxation's first steps, and DFT finished it. No distortion of lower symmetry was looked for, except any that an order of spins or orbitals brings, so the crystal may be unstable against one.", "The values with spin–orbit coupling rest on a further run, with no atom moved and the spins started along c. All the others leave it out.", "The hull is built from a list of measured and predicted phases of these elements, in the same method. Most of those were relaxed by a learned potential and then loosely by DFT, which in a few left the potential's cell as it was.", "In our tests the cohesive energies of 22 transition metals missed by 0.4 eV per atom on average, and a compound carries its elements' errors in proportion.", "The states at the Fermi level are averaged over about 0.1 eV.", "A label such as Cr1 counts that element's sites, in the structure's order.", "The formation energy is relative to bcc W and antiferromagnetic bcc Cr.", "Our list of phases has no other structure of this formula, so none was compared.", "r²SCAN puts the magnetic metals Cr, Fe and Co too low in energy beside many of their compounds, so one that has been made can seem unstable, most of all where that element is among its competing phases. In our tests, the formation energies of CoSb, Co₂P, Zr₂Co, HfCo₂, FeGe, FeSi and Cr₃Si lay about 0.1 to 0.2 eV per atom above measured ones, but those of Pt's alloys with Cr or Fe (CrPt₃, FePt, FePt₃ and Fe₃Pt) lay about as far below.", "The magnetic orders were compared without spin–orbit coupling, which is strong on W, and can change which is lowest.", "r²SCAN can give a metal moments that are too large, or that the real one lacks, and can choose the wrong order."], "values": {"formation_energy_eV_per_atom": 0.101, "energy_above_hull_meV_per_atom": 101, "cohesive_energy_eV_per_atom": 4.13, "band_gap_eV": 0.0, "states_at_fermi_level_per_eV_per_atom": 0.18, "unenhanced_sommerfeld_coefficient_mJ_per_K2_per_mol_of_atoms": 0.42, "density_g_per_cm3": 9.27, "volume_Å3_per_atom": 13.25, "magnetic_order": "ferrimagnetic", "kind_of_order_is_decided_in_this_method": true, "net_moment_μB_per_formula_unit": 0.11, "formation_energy_with_spin_orbit_eV_per_atom": 0.105, "band_gap_with_spin_orbit_eV": 0.0, "states_at_fermi_level_with_spin_orbit_per_eV_per_atom": 0.18, "dimensions_of_bonding": 3, "is_polar": false, "nearest_neighbours_Å": {"Cr–Cr": 2.55, "W–Cr": 2.58}, "neighbours": {"W": "12 Cr (4 at 2.58, 4 at 2.59 and 4 at 3.00 Å) and 2 W at 2.98 Å", "Cr1": "4 W at 2.58 Å and 10 Cr (4 at 2.60, 2 at 2.98 and 4 at 2.99 Å)", "Cr2": "12 Cr (8 at 2.55 to 2.60 and 4 at 2.94 to 2.98 Å) and 2 W at 3.00 Å", "Cr3": "12 Cr (6 at 2.55 to 2.58 and 6 at 2.96 to 2.99 Å) and 2 W at 2.59 Å"}, "lowest_mixture_of_other_formulas": [{"formula": "Cr", "share_of_atoms": 0.833}, {"formula": "W", "share_of_atoms": 0.167}], "energy_above_that_mixture_meV_per_atom": 101}, "structure": {"cell": {"a": 4.21, "b": 12.658, "c": 2.984}, "sites": [["W", "2a", 0, 0, 0], ["Cr", "2c", 0.5, 0, 0.5], ["Cr", "4i", 0, 0.3313, 0], ["Cr", "4j", 0, 0.1676, 0.5]], "relaxed_in": "r²SCAN", "before_relaxation": {"source": "a calculated one from the Alexandria database", "space_group": "Cmmm", "cell": {"a": 4.149, "b": 12.401, "c": 2.936}, "sites": [["W", "2a", 0, 0, 0], ["Cr", "2c", 0.5, 0, 0.5], ["Cr", "4i", 0, 0.3307, 0], ["Cr", "4j", 0, 0.1714, 0.5]]}}, "notes_on_the_results": {"notes": ["The relaxed crystal is itself among the listed phases, one from Alexandria.", "Its electrons could fill whole bands, but these overlap the next by at least 1.35 eV."]}, "run_times": {"relaxation_and_ground_state": ["The learned potential PET-OMat, first guess at the structure, which DFT may not use (6 atoms): 12 s on 4 vCPUs (Intel Xeon).", "r²SCAN single point, 5 runs (6 atoms, spin-polarised): from 28 s (120 k-points) to 93 s (384 k-points, light settings) on 4 vCPUs (AMD EPYC), summing to 4.8 min.", "r²SCAN relaxation (6 atoms, 486 k-points, 7 steps): 17 s on 4 vCPUs (AMD EPYC).", "r²SCAN relaxation, 2 runs (6 atoms, 486 k-points, spin-polarised): 10 s (2 steps) and 14 s (8 steps) on 16 vCPUs (AMD EPYC).", "r²SCAN single point, 32 runs: from 7 s (6 atoms, 432 k-points, light settings) to 55 s (12 atoms, 216 k-points, spin-polarised, light settings) on 4 vCPUs (AMD EPYC), summing to 13 min.", "r²SCAN single point, 12 runs (12 atoms, spin-polarised, light settings): from 14 s to 29 s (both of those: 240 k-points) on 16 vCPUs (AMD EPYC), summing to 3.8 min.", "r²SCAN single point with band energies (6 atoms, 1,080 k-points, bands at 432 k-points, spin-polarised): 16 s on 16 vCPUs (AMD EPYC).", "r²SCAN single point with density of states (6 atoms, 256 k-points, 2,048-point k-mesh for the density of states, spin-polarised): 11 s on 16 vCPUs (AMD EPYC).", "r²SCAN+SOC single point with density of states (6 atoms, 256 k-points, 2,048-point k-mesh for the density of states): 25 s on 16 vCPUs (AMD EPYC).", "Together these used 2.5 vCPU-hours."]}}